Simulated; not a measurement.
{"formula": "Mg14MnFeO16", "space_group": "Pmmm", "property": "altermagnetism and spin splitting", "method": {"name": "r²SCAN+U (U = 1.7 eV on Mn and 2.5 eV on Fe)", "program": "dft", "known_error": "Its classing of a given order agreed with a second analysis for all 137 antiferromagnets in our tests, so it is as sure as the calculated order and structure."}, "notes": ["In the calculated order, spins are opposed in all of the Fe–Mn pairs at 4.22 Å and in all of the Fe–Fe pairs at 4.24 Å. The real crystal's pattern can be another.", "The remaining notes are on the crystal's structure and ground state.", "In our tests on oxides, the gap in r²SCAN with a U missed measured ones by 0.5 eV on average, and was about as often too wide as too narrow.", "r²SCAN+U can choose the wrong magnetic order, or give one to a crystal that really has none."], "caution": "The crystal's structure or ground state is in some doubt; see the notes after the results.", "values": {"is_altermagnet": false, "largest_spin_moment_within_a_sphere_μB": 4.15}, "structure": {"cell": {"a": 4.243, "b": 8.442, "c": 8.485}, "sites": [["Mg", "1a", 0, 0, 0], ["Mg", "1e", 0, 0.5, 0], ["Mg", "2o", 0.5, 0.2507, 0], ["Mg", "2p", 0.5, 0.2521, 0.5], ["Mg", "2s", 0.5, 0, 0.2476], ["Mg", "2t", 0.5, 0.5, 0.2501], ["Mg", "4u", 0, 0.2513, 0.2473], ["Mn", "1c", 0, 0, 0.5], ["Fe", "1g", 0, 0.5, 0.5], ["O", "1b", 0.5, 0, 0], ["O", "1d", 0.5, 0, 0.5], ["O", "1f", 0.5, 0.5, 0], ["O", "1h", 0.5, 0.5, 0.5], ["O", "2m", 0, 0.2497, 0], ["O", "2n", 0, 0.2558, 0.5], ["O", "2q", 0, 0, 0.2427], ["O", "2r", 0, 0.5, 0.2415], ["O", "4v", 0.5, 0.2496, 0.251]], "relaxed_in": "r²SCAN+U (U = 1.7 eV on Mn and 2.5 eV on Fe)", "starting_structure": "a calculated one from the Materials Project"}, "ground_state": {"method": "r²SCAN+U", "program": "dft", "energy_above_hull_meV_per_atom": 13, "magnetic_order": "antiferromagnetic"}, "notes_on_the_results": {"notes": ["It isn't an altermagnet, since a translation takes one spin's atoms to the other's, which makes the two spins' bands the same at every k-point. None of the orders that were searched is one.", "The remaining notes are on the crystal's structure and ground state.", "The lowest calculated mixture of competing phases rests on the fitted energy of Fe, with which that metal's compounds are usually off by 0.1 eV for each of its atoms, and seldom by over 0.3. Alloys and other metal-rich compounds of Fe are left out in r²SCAN+U, and one of them might lower the mixture."]}}